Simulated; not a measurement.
{"formula": "ErYO2(OH)2", "space_group": "Pm", "property": "electric field gradients and quadrupole couplings", "method": {"name": "r²SCAN", "program": "our DFT code", "known_error": "In our tests on 74 crystals, 83 quadrupole couplings of various elements lay typically 10% from the measured ones, and within 25% four times in five, though small ones can be far off."}, "notes": ["The gradients are for atoms at rest. Vzz is the tensor's principal value of largest size. A coupling is the size of eQVzz/h, for the isotope's tabulated quadrupole moment Q (Stone, IAEA, INDC(NDS)-0833, 2021). A site's number counts its element's sites in the structure's order.", "Our tests had no ²H. Where water or a CH₃, NH₃ or NH₄ group turns, a measured coupling is an average, and can be far smaller.", "Any hyperfine field from the 4f moments of Er is left out.", "The remaining notes are on the crystal's structure and ground state.", "Er is calculated as trivalent, with its 4f electrons held in the core, so their moment and levels are left out. Its PAW file is pslibrary's, regenerated with an added f projector that was set by agreement with VASP.", "The gap in r²SCAN is usually too narrow, but the 4f levels that are left out, above all Pr's and Tb's, can really lie inside a wide gap, and make the real one narrower still."], "caution": "Some of these results are doubtful; see the notes after them.", "values": {"sites": {"Er": {"Vzz_1e21_V_per_m2": null}, "Y": {"Vzz_1e21_V_per_m2": -1.86, "asymmetry": 0.31}, "O1": {"Vzz_1e21_V_per_m2": 12.4, "asymmetry": 0.05, "Vzz_axis": "along a (towards a neighbouring H)", "isotope": "17O", "quadrupole_coupling_size_MHz": 7.68, "highest_NQR_line_MHz": 2.3}, "O2": {"Vzz_1e21_V_per_m2": 0.48, "asymmetry": 0.84, "Vzz_axis": "at 71° to its shortest bond (to Er)", "isotope": "17O", "quadrupole_coupling_size_MHz": 0.294, "highest_NQR_line_MHz": 0.08}, "O3": {"Vzz_1e21_V_per_m2": -0.67, "asymmetry": 0.18, "Vzz_axis": "at 67° to its shortest bond (to Er)", "isotope": "17O", "quadrupole_coupling_size_MHz": 0.412, "highest_NQR_line_MHz": 0.123}, "O4": {"Vzz_1e21_V_per_m2": 12.4, "asymmetry": 0.1, "Vzz_axis": "towards a neighbouring H", "isotope": "17O", "quadrupole_coupling_size_MHz": 7.66, "highest_NQR_line_MHz": 2.29}, "H1": {"Vzz_1e21_V_per_m2": 4.51, "asymmetry": 0.0, "isotope": "2H", "quadrupole_coupling_size_MHz": 0.312, "highest_NQR_line_MHz": 0.234}, "H2": {"Vzz_1e21_V_per_m2": 4.51, "asymmetry": 0.0, "isotope": "2H", "quadrupole_coupling_size_MHz": 0.312, "highest_NQR_line_MHz": 0.234}}}, "structure": {"cell": {"a": 4.28, "b": 3.608, "c": 5.923, "beta": 109.04}, "sites": [["Er", "1a", 0, 0, 0], ["Y", "1b", 0.3354, 0.5, 0.6222], ["O", "1a", 0.4149, 0, 0.3697], ["O", "1a", 0.4355, 0, 0.8658], ["O", "1b", 0.9028, 0.5, 0.763], ["O", "1b", 0.9151, 0.5, 0.246], ["H", "1a", 0.6443, 0, 0.3813], ["H", "1b", 0.6824, 0.5, 0.2241]], "relaxed_in": "r²SCAN", "starting_structure": "a calculated one from the Open Quantum Materials Database"}, "ground_state": {"method": "r²SCAN", "program": "our DFT code", "energy_above_hull_meV_per_atom": 1, "magnetic_order_without_4f_moments": "none"}, "notes_on_the_results": {"notes": ["In 10²¹ V/m², Vzz comes out as −4.18 (asymmetry 0.48) at Er. That isn't given as a value, since the 4f electrons are frozen as a round shell, which leaves out their own gradient.", "By Löwdin's projections, O1's p orbital along the axis of Vzz holds 1.48 electrons, and the two across it 1.79 each on average; O3's p orbital along the axis of Vzz holds 1.68 electrons, and the two across it 1.67 each on average; O4's p orbital along the axis of Vzz holds 1.48 electrons, and the two across it 1.79 each on average. These counts move charge from anions to cations, so they compare only between sites with like neighbours, and to about 0.03 electron. In our tests such counts followed large changes of a gradient, but not always those of about 10%.", "Where the asymmetry is near 1, Vzz's sign and axis say little."]}, "run_times": {"this_property": ["Our DFT code, r²SCAN single point with electric field gradients (8 atoms, 440 k-points): 14 s on 4 vCPUs (Intel Xeon).", "Our DFT code, r²SCAN single point (8 atoms, 440 k-points): 29 s on 4 vCPUs (Intel Xeon).", "Together these used 2.9 vCPU-minutes."]}}